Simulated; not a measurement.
{"material": "amorphous Zr₀.₈La₀.₂O₁.₉ on GaN", "family": "amorphous insulators on GaN and silicon carbide", "design": {"channel": "GaN", "host": "Zr", "guest": "La", "share": 0.2, "nitrogen": 0}, "what": "one periodic stack of amorphous Zr₀.₈La₀.₂O₁.₉ and GaN(0001), with two interfaces", "formula": "Ga120La8Zr32H18N120O85", "method": "Quenched from the melt with the learned potential PET-MAD, and partly relaxed in r²SCAN with the channel's inner planes held. The barriers use this stack's line-up, HSE06 edges for the channel, and dielectric-dependent PBE0 edges for the vibrating glass. The channel is two mirrored halves, whose backs are capped with hydrogen and face each other across a gap.", "check_against_measurements": {"summary": "Barriers for holes were compared with 18 photoemission values from three groups, mostly of simple oxides on GaN. A change of insulator within one group's values was 0.63 eV off, against 1.03 eV for predicting no change, but among the metal oxides alone it was hardly better than predicting no change. Barriers for electrons failed the same check (1.6 eV off, no better than no change), and oxynitrides, the interface's own dipole and the other properties are unchecked.", "properties": {"barrier for holes": {"bar": "missed, with an error in a change of 0.63 eV, where 0.5 was allowed and predicting no change gives 1.03", "least_change_taken_as_resolved": "0.65 eV"}}, "failed": {"barrier for electrons": "an error in a change of 1.63 eV, against a bar of 0.50 and 1.60 for predicting no change"}}, "known_limit": "Against 12 measured cases on GaN and SiC, ten of this method's conduction edges were within about 0.8 eV, as often high as low. MgO's was about 3 eV too low, and that of an oxide of Al and Ti 1.5 eV too high. So a change in the barrier for electrons between insulators was no better than predicting none.", "caveats": ["By our own rule, a cell is partly crystallised if its cations' strongest Bragg peak is over half a perfect crystal's. Glassy ones have 0.15 to 0.4 of it, and some lie between.", "The hybrid's gaps of these glasses can miss those of real films by about 2 eV either way. Silica's is 9.9 eV against a measured 8.9 (Afanas'ev and Stesmans, 2000), and MgO's barriers on GaN are 2.3 eV for holes and 0.1 for electrons, against a measured 1.2 and 2.8 (Supardan and colleagues, 2019)."], "against_photoemission": "This very pair wasn't compared. In the check's ZrO₂ on GaN, the insulator's conduction edge over the channel's valence edge is 0.32 eV below one group's measured value, and the barrier for holes is 0.75 eV above one group's measured value. This design may miss by another amount.", "quench_ps": 13.8, "partly_crystallised": false, "strongest_bragg_peak_of_the_cations": 0.244, "barriers_ev": {"electrons": 1.228, "holes": 1.326}, "r2scan_gap_at_one_k_point_ev": 2.428, "largest_force_left_ev_angstrom": 0.064, "structure_from_learned_potential": {"lattice_angstrom": [[9.567, 5.524, 0.0], [-9.567, 5.524, 0.0], [0.0, 0.0, 47.431]], "sites_fractional": [["Ga", 0.996, 0.498, 0.5899], ["Ga", 0.1642, 0.8316, 0.589], ["Ga", 0.0031, 0.0005, 0.5936], ["Ga", 0.1638, 0.331, 0.5939], ["Ga", 0.3276, 0.662, 0.5899], ["Ga", 0.3339, 0.1635, 0.5913], ["Ga", 0.4953, 0.4956, 0.5923], ["Ga", 0.656, 0.8431, 0.5909], ["Ga", 0.5098, 0.9911, 0.5905], ["Ga", 0.6614, 0.3329, 0.59], ["Ga", 0.8296, 0.6689, 0.5933], ["Ga", 0.8325, 0.1673, 0.5927], ["N", 0.163, 0.6644, 0.5769], ["N", 0.3396, 0.9975, 0.5789], ["N", 0.1672, 0.1665, 0.5789], ["N", 0.3283, 0.4949, 0.5785], ["N", 0.4876, 0.8212, 0.5743], ["N", 0.4954, 0.3319, 0.577], ["N", 0.6608, 0.6709, 0.5804], ["N", 0.8346, 0.0004, 0.5795], ["N", 0.6675, 0.1671, 0.5781], ["N", 0.8291, 0.5022, 0.5781], ["N", 0.9967, 0.8341, 0.5782], ["N", 0.9996, 0.3315, 0.5782], ["Ga", 0.1667, 0.6663, 0.5362], ["Ga", 0.3349, 0.0, 0.537], ["Ga", 0.1666, 0.1669, 0.5375], ["Ga", 0.3325, 0.4988, 0.5373], ["Ga", 0.4986, 0.8318, 0.5349], ["Ga", 0.4992, 0.3332, 0.5364], ["Ga", 0.6655, 0.6671, 0.5379], ["Ga", 0.8343, 0.0003, 0.5375], ["Ga", 0.6673, 0.1667, 0.5368], ["Ga", 0.8329, 0.5009, 0.5369], ["Ga", 0.9988, 0.8336, 0.537], ["Ga", 0.0006, 0.3329, 0.5371], ["N", 0.0, 0.5, 0.5233], ["N", 0.1667, 0.8333, 0.5233], ["N", 0.0, 0.0, 0.5233], ["N", 0.1667, 0.3333, 0.5233], ["N", 0.3333, 0.6667, 0.5233], ["N", 0.3333, 0.1667, 0.5233], ["N", 0.5, 0.5, 0.5233], ["N", 0.6667, 0.8333, 0.5233], ["N", 0.5, 0.0, 0.5233], ["N", 0.6667, 0.3333, 0.5233], ["N", 0.8333, 0.6667, 0.5233], ["N", 0.8333, 0.1667, 0.5233], ["Ga", 0.0, 0.5, 0.482], ["Ga", 0.1667, 0.8333, 0.482], ["Ga", 0.0, 0.0, 0.482], ["Ga", 0.1667, 0.3333, 0.482], ["Ga", 0.3333, 0.6667, 0.482], ["Ga", 0.3333, 0.1667, 0.482], ["Ga", 0.5, 0.5, 0.482], ["Ga", 0.6667, 0.8333, 0.482], ["Ga", 0.5, 0.0, 0.482], ["Ga", 0.6667, 0.3333, 0.482], ["Ga", 0.8333, 0.6667, 0.482], ["Ga", 0.8333, 0.1667, 0.482], ["N", 0.1667, 0.6667, 0.4685], ["N", 0.3333, 1.0, 0.4685], ["N", 0.1667, 0.1667, 0.4685], ["N", 0.3333, 0.5, 0.4685], ["N", 0.5, 0.8333, 0.4685], ["N", 0.5, 0.3333, 0.4685], ["N", 0.6667, 0.6667, 0.4685], ["N", 0.8333, 1.0, 0.4685], ["N", 0.6667, 0.1667, 0.4685], ["N", 0.8333, 0.5, 0.4685], ["N", 0.0, 0.8333, 0.4685], ["N", 1.0, 0.3333, 0.4685], ["Ga", 0.1667, 0.6667, 0.4273], ["Ga", 0.3333, 1.0, 0.4273], ["Ga", 0.1667, 0.1667, 0.4273], ["Ga", 0.3333, 0.5, 0.4273], ["Ga", 0.5, 0.8333, 0.4273], ["Ga", 0.5, 0.3333, 0.4273], ["Ga", 0.6667, 0.6667, 0.4273], ["Ga", 0.8333, 1.0, 0.4273], ["Ga", 0.6667, 0.1667, 0.4273], ["Ga", 0.8333, 0.5, 0.4273], ["Ga", 0.0, 0.8333, 0.4273], ["Ga", 1.0, 0.3333, 0.4273], ["N", 0.0, 0.5, 0.4138], ["N", 0.1667, 0.8333, 0.4138], ["N", 0.0, 0.0, 0.4138], ["N", 0.1667, 0.3333, 0.4138], ["N", 0.3333, 0.6667, 0.4138], ["N", 0.3333, 0.1667, 0.4138], ["N", 0.5, 0.5, 0.4138], ["N", 0.6667, 0.8333, 0.4138], ["N", 0.5, 0.0, 0.4138], ["N", 0.6667, 0.3333, 0.4138], ["N", 0.8333, 0.6667, 0.4138], ["N", 0.8333, 0.1667, 0.4138], ["Ga", 0.0, 0.5, 0.3725], ["Ga", 0.1667, 0.8333, 0.3725], ["Ga", 0.0, 0.0, 0.3725], ["Ga", 0.1667, 0.3333, 0.3725], ["Ga", 0.3333, 0.6667, 0.3725], ["Ga", 0.3333, 0.1667, 0.3725], ["Ga", 0.5, 0.5, 0.3725], ["Ga", 0.6667, 0.8333, 0.3725], ["Ga", 0.5, 0.0, 0.3725], ["Ga", 0.6667, 0.3333, 0.3725], ["Ga", 0.8333, 0.6667, 0.3725], ["Ga", 0.8333, 0.1667, 0.3725], ["N", 0.1667, 0.6667, 0.359], ["N", 0.3333, 1.0, 0.359], ["N", 0.1667, 0.1667, 0.359], ["N", 0.3333, 0.5, 0.359], ["N", 0.5, 0.8333, 0.359], ["N", 0.5, 0.3333, 0.359], ["N", 0.6667, 0.6667, 0.359], ["N", 0.8333, 1.0, 0.359], ["N", 0.6667, 0.1667, 0.359], ["N", 0.8333, 0.5, 0.359], ["N", 0.0, 0.8333, 0.359], ["N", 1.0, 0.3333, 0.359], ["H", 0.3333, 1.0, 0.3375], ["H", 0.1667, 0.1667, 0.3375], ["H", 0.3333, 0.5, 0.3375], ["H", 0.5, 0.8333, 0.3375], ["H", 0.6667, 0.6667, 0.3375], ["H", 0.6667, 0.1667, 0.3375], ["H", 0.8333, 0.5, 0.3375], ["H", 0.0, 0.8333, 0.3375], ["H", 1.0, 0.3333, 0.3375], ["Ga", 0.0092, 0.504, 0.9993], ["Ga", 0.1701, 0.8453, 0.0002], ["Ga", 0.9979, 0.9989, 0.0016], ["Ga", 0.1688, 0.3311, 0.0009], ["Ga", 0.3366, 0.6682, 0.0018], ["Ga", 0.3442, 0.1704, 0.0002], ["Ga", 0.5026, 0.5026, 0.9992], ["Ga", 0.6697, 0.8377, 0.9996], ["Ga", 0.4994, 0.0012, 0.0015], ["Ga", 0.6691, 0.334, 0.998], ["Ga", 0.8372, 0.668, 0.9996], ["Ga", 0.8344, 0.1725, 0.0011], ["N", 0.1715, 0.6754, 0.0132], ["N", 0.3371, 0.004, 0.0149], ["N", 0.1713, 0.1646, 0.0128], ["N", 0.3354, 0.4998, 0.0138], ["N", 0.5033, 0.8358, 0.0138], ["N", 0.5063, 0.3386, 0.0135], ["N", 0.6704, 0.6714, 0.0127], ["N", 0.8331, 0.0035, 0.0141], ["N", 0.6654, 0.169, 0.0135], ["N", 0.8377, 0.4991, 0.0122], ["N", 0.9983, 0.8337, 0.0143], ["N", 0.0041, 0.3362, 0.0139], ["Ga", 0.167, 0.6682, 0.0545], ["Ga", 0.3335, 0.0004, 0.0553], ["Ga", 0.1679, 0.1663, 0.0545], ["Ga", 0.334, 0.4997, 0.0549], ["Ga", 0.5008, 0.8338, 0.0549], ["Ga", 0.5012, 0.334, 0.0544], ["Ga", 0.6674, 0.6675, 0.0542], ["Ga", 0.8329, 0.0001, 0.055], ["Ga", 0.6663, 0.1676, 0.0547], ["Ga", 0.8336, 0.4991, 0.054], ["Ga", 0.9995, 0.8328, 0.055], ["Ga", 0.0006, 0.3339, 0.0548], ["N", 0.0, 0.5, 0.0683], ["N", 0.1667, 0.8333, 0.0683], ["N", 0.0, 0.0, 0.0683], ["N", 0.1667, 0.3333, 0.0683], ["N", 0.3333, 0.6667, 0.0683], ["N", 0.3333, 0.1667, 0.0683], ["N", 0.5, 0.5, 0.0683], ["N", 0.6667, 0.8333, 0.0683], ["N", 0.5, 0.0, 0.0683], ["N", 0.6667, 0.3333, 0.0683], ["N", 0.8333, 0.6667, 0.0683], ["N", 0.8333, 0.1667, 0.0683], ["Ga", 0.0, 0.5, 0.1095], ["Ga", 0.1667, 0.8333, 0.1095], ["Ga", 0.0, 0.0, 0.1095], ["Ga", 0.1667, 0.3333, 0.1095], ["Ga", 0.3333, 0.6667, 0.1095], ["Ga", 0.3333, 0.1667, 0.1095], ["Ga", 0.5, 0.5, 0.1095], ["Ga", 0.6667, 0.8333, 0.1095], ["Ga", 0.5, 0.0, 0.1095], ["Ga", 0.6667, 0.3333, 0.1095], ["Ga", 0.8333, 0.6667, 0.1095], ["Ga", 0.8333, 0.1667, 0.1095], ["N", 0.1667, 0.6667, 0.123], ["N", 0.3333, 1.0, 0.123], ["N", 0.1667, 0.1667, 0.123], ["N", 0.3333, 0.5, 0.123], ["N", 0.5, 0.8333, 0.123], ["N", 0.5, 0.3333, 0.123], ["N", 0.6667, 0.6667, 0.123], ["N", 0.8333, 1.0, 0.123], ["N", 0.6667, 0.1667, 0.123], ["N", 0.8333, 0.5, 0.123], ["N", 0.0, 0.8333, 0.123], ["N", 1.0, 0.3333, 0.123], ["Ga", 0.1667, 0.6667, 0.1643], ["Ga", 0.3333, 1.0, 0.1643], ["Ga", 0.1667, 0.1667, 0.1643], ["Ga", 0.3333, 0.5, 0.1643], ["Ga", 0.5, 0.8333, 0.1643], ["Ga", 0.5, 0.3333, 0.1643], ["Ga", 0.6667, 0.6667, 0.1643], ["Ga", 0.8333, 1.0, 0.1643], ["Ga", 0.6667, 0.1667, 0.1643], ["Ga", 0.8333, 0.5, 0.1643], ["Ga", 0.0, 0.8333, 0.1643], ["Ga", 1.0, 0.3333, 0.1643], ["N", 0.0, 0.5, 0.1778], ["N", 0.1667, 0.8333, 0.1778], ["N", 0.0, 0.0, 0.1778], ["N", 0.1667, 0.3333, 0.1778], ["N", 0.3333, 0.6667, 0.1778], ["N", 0.3333, 0.1667, 0.1778], ["N", 0.5, 0.5, 0.1778], ["N", 0.6667, 0.8333, 0.1778], ["N", 0.5, 0.0, 0.1778], ["N", 0.6667, 0.3333, 0.1778], ["N", 0.8333, 0.6667, 0.1778], ["N", 0.8333, 0.1667, 0.1778], ["Ga", 0.0, 0.5, 0.219], ["Ga", 0.1667, 0.8333, 0.219], ["Ga", 0.0, 0.0, 0.219], ["Ga", 0.1667, 0.3333, 0.219], ["Ga", 0.3333, 0.6667, 0.219], ["Ga", 0.3333, 0.1667, 0.219], ["Ga", 0.5, 0.5, 0.219], ["Ga", 0.6667, 0.8333, 0.219], ["Ga", 0.5, 0.0, 0.219], ["Ga", 0.6667, 0.3333, 0.219], ["Ga", 0.8333, 0.6667, 0.219], ["Ga", 0.8333, 0.1667, 0.219], ["N", 0.1667, 0.6667, 0.2325], ["N", 0.3333, 1.0, 0.2325], ["N", 0.1667, 0.1667, 0.2325], ["N", 0.3333, 0.5, 0.2325], ["N", 0.5, 0.8333, 0.2325], ["N", 0.5, 0.3333, 0.2325], ["N", 0.6667, 0.6667, 0.2325], ["N", 0.8333, 1.0, 0.2325], ["N", 0.6667, 0.1667, 0.2325], ["N", 0.8333, 0.5, 0.2325], ["N", 0.0, 0.8333, 0.2325], ["N", 1.0, 0.3333, 0.2325], ["H", 0.3333, 1.0, 0.254], ["H", 0.1667, 0.1667, 0.254], ["H", 0.3333, 0.5, 0.254], ["H", 0.5, 0.8333, 0.254], ["H", 0.6667, 0.6667, 0.254], ["H", 0.6667, 0.1667, 0.254], ["H", 0.8333, 0.5, 0.254], ["H", 0.0, 0.8333, 0.254], ["H", 1.0, 0.3333, 0.254], ["O", 0.0829, 0.013, 0.7463], ["O", 0.5775, 0.0267, 0.9125], ["O", 0.1173, 0.7453, 0.7635], ["O", 0.5052, 0.5421, 0.7459], ["Zr", 0.5352, 0.9471, 0.8225], ["O", 0.5277, 0.5104, 0.9611], ["Zr", 0.21, 0.9688, 0.7734], ["Zr", 0.8498, 0.6787, 0.6718], ["O", 0.7614, 0.9375, 0.9021], ["O", 0.0158, 0.8919, 0.9082], ["O", 0.8001, 0.4236, 0.8475], ["O", 0.8567, 0.1905, 0.6315], ["O", 0.502, 0.9394, 0.7111], ["O", 0.3687, 0.1746, 0.8428], ["Zr", 0.3294, 0.5004, 0.6558], ["O", 0.0703, 0.2269, 0.8043], ["Zr", 0.9796, 0.1516, 0.6568], ["Zr", 0.0275, 0.3763, 0.8178], ["O", 0.2145, 0.333, 0.7381], ["O", 0.6233, 0.6276, 0.9077], ["O", 0.0096, 0.8754, 0.6823], ["O", 0.5818, 0.1888, 0.6757], ["O", 0.3265, 0.7325, 0.9134], ["Zr", 0.5891, 0.3036, 0.8414], ["Zr", 0.8236, 0.7889, 0.8927], ["O", 0.5528, 0.4786, 0.8492], ["O", 0.3219, 0.1256, 0.6853], ["Zr", 0.4954, 0.8493, 0.939], ["La", 0.2591, 0.7539, 0.7212], ["Zr", 0.2519, 0.2163, 0.8162], ["O", 0.3579, 0.7015, 0.7604], ["O", 0.1622, 0.8914, 0.9634], ["O", 0.1526, 0.8242, 0.6279], ["Zr", 0.7495, 0.1791, 0.7634], ["O", 0.0935, 0.4692, 0.856], ["O", 0.6586, 0.3302, 0.9579], ["Zr", 0.4858, 0.1116, 0.7128], ["O", 0.913, 0.2036, 0.8513], ["O", 0.5068, 0.6572, 0.6794], ["La", 0.571, 0.8911, 0.6672], ["Zr", 0.0996, 0.2834, 0.8773], ["O", 0.8216, 0.1789, 0.9626], ["O", 0.0497, 0.5721, 0.8041], ["O", 0.226, 0.5764, 0.682], ["O", 0.0928, 0.7058, 0.88], ["O", 0.3103, 0.7974, 0.8417], ["O", 0.3266, 0.0591, 0.9077], ["O", 0.8058, 0.9916, 0.6762], ["La", 0.8954, 0.0022, 0.8257], ["O", 0.4167, 0.6184, 0.8685], ["O", 0.6669, 0.8684, 0.9596], ["O", 0.3747, 0.3821, 0.6821], ["O", 0.6614, 0.4723, 0.6779], ["Zr", 0.721, 0.0917, 0.8788], ["O", 0.3591, 0.6663, 0.9626], ["La", 0.8843, 0.9372, 0.7187], ["O", 0.2748, 0.3859, 0.9067], ["Zr", 0.1536, 0.662, 0.6527], ["Zr", 0.1817, 0.9735, 0.6574], ["O", 0.2429, 0.513, 0.8038], ["O", 0.9748, 0.6001, 0.6785], ["O", 0.0917, 0.4857, 0.9059], ["Zr", 0.9113, 0.4771, 0.8818], ["O", 0.9746, 0.3072, 0.6823], ["O", 0.749, 0.7046, 0.706], ["O", 0.8003, 0.282, 0.8965], ["Zr", 0.5447, 0.3672, 0.7665], ["O", 0.5901, 0.2937, 0.8018], ["O", 0.3324, 0.1421, 0.6305], ["O", 0.2599, 0.85, 0.6753], ["O", 0.0032, 0.5091, 0.6284], ["O", 0.3771, 0.1767, 0.9612], ["O", 0.3593, 0.9288, 0.7934], ["O", 0.676, 0.938, 0.848], ["O", 0.687, 0.0315, 0.7935], ["O", 0.4178, 0.4268, 0.7947], ["O", 0.005, 0.1722, 0.9121], ["O", 0.0781, 0.1519, 0.6976], ["O", 0.8672, 0.3608, 0.7347], ["Zr", 0.3197, 0.5038, 0.7631], ["O", 0.8388, 0.5863, 0.905], ["Zr", 0.4658, 0.4682, 0.8884], ["O", 0.8747, 0.1306, 0.7406], ["O", 0.5846, 0.1135, 0.8515], ["Zr", 0.6732, 0.5053, 0.9389], ["La", 0.0619, 0.7187, 0.9334], ["O", 0.4735, 0.9862, 0.9619], ["Zr", 0.2401, 0.1719, 0.7227], ["O", 0.8717, 0.3333, 0.7894], ["La", 0.1785, 0.9507, 0.8643], ["Zr", 0.5519, 0.5337, 0.7047], ["Zr", 0.0229, 0.3158, 0.7225], ["Zr", 0.4817, 0.2974, 0.6561], ["O", 0.6019, 0.9397, 0.6197], ["O", 0.1217, 0.4999, 0.7465], ["O", 0.2977, 0.9976, 0.7326], ["O", 0.1256, 0.9963, 0.8103], ["Zr", 0.4305, 0.5572, 0.8289], ["O", 0.4683, 0.3072, 0.7255], ["O", 0.2742, 0.371, 0.8467], ["O", 0.6377, 0.3289, 0.6281], ["O", 0.0626, 0.526, 0.9615], ["O", 0.1743, 0.3274, 0.962], ["O", 0.0999, 0.1167, 0.8587], ["Zr", 0.248, 0.6594, 0.875], ["La", 0.8157, 0.3567, 0.6605], ["Zr", 0.9422, 0.5206, 0.7652], ["O", 0.4733, 0.7431, 0.8113], ["O", 0.1621, 0.3339, 0.6342], ["Zr", 0.4999, 0.156, 0.9316], ["O", 0.537, 0.3444, 0.9079], ["O", 0.324, 0.1842, 0.7748], ["Zr", 0.8486, 0.0501, 0.9406], ["O", 0.8244, 0.6817, 0.6316], ["O", 0.8831, 0.8233, 0.8544], ["O", 0.4631, 0.4588, 0.6306], ["O", 0.9721, 0.0065, 0.9628], ["O", 0.7556, 0.5072, 0.7631], ["La", 0.1785, 0.1137, 0.9354], ["O", 0.324, 0.6597, 0.6299], ["Zr", 0.2574, 0.715, 0.7969], ["O", 0.0358, 0.0266, 0.6331], ["O", 0.5878, 0.1914, 0.7499], ["O", 0.8441, 0.6511, 0.9607], ["Zr", 0.2036, 0.4926, 0.9403]]}, "structure_after_r2scan": {"lattice_angstrom": [[9.567, 5.524, 0.0], [-9.567, 5.524, 0.0], [0.0, 0.0, 47.431]], "sites_fractional": [["Ga", 0.9957, 0.4966, 0.5899], ["Ga", 0.1642, 0.8299, 0.5889], ["Ga", 0.0029, 0.9992, 0.5934], ["Ga", 0.1636, 0.3294, 0.5939], ["Ga", 0.3286, 0.6611, 0.59], ["Ga", 0.3334, 0.1618, 0.5912], ["Ga", 0.4955, 0.4941, 0.5923], ["Ga", 0.656, 0.8418, 0.5908], ["Ga", 0.509, 0.9901, 0.5903], ["Ga", 0.6614, 0.3313, 0.5899], ["Ga", 0.8296, 0.6679, 0.5932], ["Ga", 0.8326, 0.1662, 0.5928], ["N", 0.1633, 0.6629, 0.577], ["N", 0.339, 0.9962, 0.5786], ["N", 0.1671, 0.1652, 0.5788], ["N", 0.3285, 0.4937, 0.5785], ["N", 0.4881, 0.8208, 0.5742], ["N", 0.4953, 0.3302, 0.5771], ["N", 0.6608, 0.6695, 0.5803], ["N", 0.8346, 0.9993, 0.5794], ["N", 0.6675, 0.1654, 0.578], ["N", 0.8291, 0.5011, 0.5781], ["N", 0.9969, 0.8329, 0.5781], ["N", 0.9997, 0.3305, 0.5781], ["Ga", 0.1668, 0.6661, 0.5363], ["Ga", 0.335, 1.0, 0.537], ["Ga", 0.1666, 0.1671, 0.5375], ["Ga", 0.3324, 0.4986, 0.5373], ["Ga", 0.4984, 0.8317, 0.5348], ["Ga", 0.4991, 0.3331, 0.5365], ["Ga", 0.6655, 0.667, 0.5379], ["Ga", 0.8343, 0.0003, 0.5375], ["Ga", 0.6674, 0.1668, 0.5368], ["Ga", 0.833, 0.5008, 0.537], ["Ga", 0.9987, 0.8335, 0.537], ["Ga", 0.0006, 0.3327, 0.5372], ["N", 0.0, 0.5, 0.5233], ["N", 0.1667, 0.8333, 0.5233], ["N", 0.0, 0.0, 0.5233], ["N", 0.1667, 0.3333, 0.5233], ["N", 0.3333, 0.6667, 0.5233], ["N", 0.3333, 0.1667, 0.5233], ["N", 0.5, 0.5, 0.5233], ["N", 0.6667, 0.8333, 0.5233], ["N", 0.5, 0.0, 0.5233], ["N", 0.6667, 0.3333, 0.5233], ["N", 0.8333, 0.6667, 0.5233], ["N", 0.8333, 0.1667, 0.5233], ["Ga", 0.0, 0.5, 0.482], ["Ga", 0.1667, 0.8333, 0.482], ["Ga", 0.0, 0.0, 0.482], ["Ga", 0.1667, 0.3333, 0.482], ["Ga", 0.3333, 0.6667, 0.482], ["Ga", 0.3333, 0.1667, 0.482], ["Ga", 0.5, 0.5, 0.482], ["Ga", 0.6667, 0.8333, 0.482], ["Ga", 0.5, 0.0, 0.482], ["Ga", 0.6667, 0.3333, 0.482], ["Ga", 0.8333, 0.6667, 0.482], ["Ga", 0.8333, 0.1667, 0.482], ["N", 0.1667, 0.6667, 0.4685], ["N", 0.3333, 1.0, 0.4685], ["N", 0.1667, 0.1667, 0.4685], ["N", 0.3333, 0.5, 0.4685], ["N", 0.5, 0.8333, 0.4685], ["N", 0.5, 0.3333, 0.4685], ["N", 0.6667, 0.6667, 0.4685], ["N", 0.8333, 1.0, 0.4685], ["N", 0.6667, 0.1667, 0.4685], ["N", 0.8333, 0.5, 0.4685], ["N", 0.0, 0.8333, 0.4685], ["N", 1.0, 0.3333, 0.4685], ["Ga", 0.1667, 0.6667, 0.4273], ["Ga", 0.3333, 1.0, 0.4273], ["Ga", 0.1667, 0.1667, 0.4273], ["Ga", 0.3333, 0.5, 0.4273], ["Ga", 0.5, 0.8333, 0.4273], ["Ga", 0.5, 0.3333, 0.4273], ["Ga", 0.6667, 0.6667, 0.4273], ["Ga", 0.8333, 1.0, 0.4273], ["Ga", 0.6667, 0.1667, 0.4273], ["Ga", 0.8333, 0.5, 0.4273], ["Ga", 0.0, 0.8333, 0.4273], ["Ga", 1.0, 0.3333, 0.4273], ["N", 0.0, 0.5, 0.4138], ["N", 0.1667, 0.8333, 0.4138], ["N", 0.0, 0.0, 0.4138], ["N", 0.1667, 0.3333, 0.4138], ["N", 0.3333, 0.6667, 0.4138], ["N", 0.3333, 0.1667, 0.4138], ["N", 0.5, 0.5, 0.4138], ["N", 0.6667, 0.8333, 0.4138], ["N", 0.5, 0.0, 0.4138], ["N", 0.6667, 0.3333, 0.4138], ["N", 0.8333, 0.6667, 0.4138], ["N", 0.8333, 0.1667, 0.4138], ["Ga", 0.0, 0.5, 0.3725], ["Ga", 0.1667, 0.8333, 0.3725], ["Ga", 0.0, 0.0, 0.3725], ["Ga", 0.1667, 0.3333, 0.3725], ["Ga", 0.3333, 0.6667, 0.3725], ["Ga", 0.3333, 0.1667, 0.3725], ["Ga", 0.5, 0.5, 0.3725], ["Ga", 0.6667, 0.8333, 0.3725], ["Ga", 0.5, 0.0, 0.3725], ["Ga", 0.6667, 0.3333, 0.3725], ["Ga", 0.8333, 0.6667, 0.3725], ["Ga", 0.8333, 0.1667, 0.3725], ["N", 0.1667, 0.6667, 0.359], ["N", 0.3333, 1.0, 0.359], ["N", 0.1667, 0.1667, 0.359], ["N", 0.3333, 0.5, 0.359], ["N", 0.5, 0.8333, 0.359], ["N", 0.5, 0.3333, 0.359], ["N", 0.6667, 0.6667, 0.359], ["N", 0.8333, 1.0, 0.359], ["N", 0.6667, 0.1667, 0.359], ["N", 0.8333, 0.5, 0.359], ["N", 0.0, 0.8333, 0.359], ["N", 1.0, 0.3333, 0.359], ["H", 0.3333, 1.0, 0.3375], ["H", 0.1667, 0.1667, 0.3375], ["H", 0.3333, 0.5, 0.3375], ["H", 0.5, 0.8333, 0.3375], ["H", 0.6667, 0.6667, 0.3375], ["H", 0.6667, 0.1667, 0.3375], ["H", 0.8333, 0.5, 0.3375], ["H", 0.0, 0.8333, 0.3375], ["H", 1.0, 0.3333, 0.3375], ["Ga", 0.0075, 0.5059, 0.9994], ["Ga", 0.1697, 0.8442, 0.0003], ["Ga", 0.9983, 0.9998, 0.002], ["Ga", 0.1694, 0.3329, 0.0004], ["Ga", 0.3403, 0.6722, 0.0018], ["Ga", 0.3429, 0.1698, 0.0005], ["Ga", 0.5019, 0.5021, 0.9997], ["Ga", 0.6684, 0.838, 0.0008], ["Ga", 0.4993, 0.9999, 0.0], ["Ga", 0.6671, 0.3328, 0.9979], ["Ga", 0.8344, 0.6673, 0.9997], ["Ga", 0.834, 0.1713, 0.0006], ["N", 0.1719, 0.6749, 0.0132], ["N", 0.3379, 0.0036, 0.0146], ["N", 0.1714, 0.1669, 0.0129], ["N", 0.3352, 0.5012, 0.0137], ["N", 0.5035, 0.8379, 0.0145], ["N", 0.5056, 0.3378, 0.0138], ["N", 0.6691, 0.6708, 0.0131], ["N", 0.834, 0.0044, 0.0146], ["N", 0.6654, 0.1681, 0.013], ["N", 0.8363, 0.499, 0.0122], ["N", 0.9974, 0.8331, 0.0143], ["N", 0.0039, 0.3374, 0.0132], ["Ga", 0.1672, 0.668, 0.0545], ["Ga", 0.3341, 0.0004, 0.0551], ["Ga", 0.1678, 0.1669, 0.0546], ["Ga", 0.3339, 0.5, 0.0548], ["Ga", 0.5007, 0.8345, 0.0552], ["Ga", 0.5013, 0.3341, 0.0545], ["Ga", 0.6672, 0.6673, 0.0544], ["Ga", 0.833, 0.0005, 0.0551], ["Ga", 0.666, 0.1671, 0.0543], ["Ga", 0.8333, 0.4992, 0.0539], ["Ga", 0.9993, 0.8327, 0.055], ["Ga", 0.0005, 0.3341, 0.0545], ["N", 0.0, 0.5, 0.0683], ["N", 0.1667, 0.8333, 0.0683], ["N", 0.0, 0.0, 0.0683], ["N", 0.1667, 0.3333, 0.0683], ["N", 0.3333, 0.6667, 0.0683], ["N", 0.3333, 0.1667, 0.0683], ["N", 0.5, 0.5, 0.0683], ["N", 0.6667, 0.8333, 0.0683], ["N", 0.5, 0.0, 0.0683], ["N", 0.6667, 0.3333, 0.0683], ["N", 0.8333, 0.6667, 0.0683], ["N", 0.8333, 0.1667, 0.0683], ["Ga", 0.0, 0.5, 0.1095], ["Ga", 0.1667, 0.8333, 0.1095], ["Ga", 0.0, 0.0, 0.1095], ["Ga", 0.1667, 0.3333, 0.1095], ["Ga", 0.3333, 0.6667, 0.1095], ["Ga", 0.3333, 0.1667, 0.1095], ["Ga", 0.5, 0.5, 0.1095], ["Ga", 0.6667, 0.8333, 0.1095], ["Ga", 0.5, 0.0, 0.1095], ["Ga", 0.6667, 0.3333, 0.1095], ["Ga", 0.8333, 0.6667, 0.1095], ["Ga", 0.8333, 0.1667, 0.1095], ["N", 0.1667, 0.6667, 0.123], ["N", 0.3333, 1.0, 0.123], ["N", 0.1667, 0.1667, 0.123], ["N", 0.3333, 0.5, 0.123], ["N", 0.5, 0.8333, 0.123], ["N", 0.5, 0.3333, 0.123], ["N", 0.6667, 0.6667, 0.123], ["N", 0.8333, 1.0, 0.123], ["N", 0.6667, 0.1667, 0.123], ["N", 0.8333, 0.5, 0.123], ["N", 0.0, 0.8333, 0.123], ["N", 1.0, 0.3333, 0.123], ["Ga", 0.1667, 0.6667, 0.1643], ["Ga", 0.3333, 1.0, 0.1643], ["Ga", 0.1667, 0.1667, 0.1643], ["Ga", 0.3333, 0.5, 0.1643], ["Ga", 0.5, 0.8333, 0.1643], ["Ga", 0.5, 0.3333, 0.1643], ["Ga", 0.6667, 0.6667, 0.1643], ["Ga", 0.8333, 1.0, 0.1643], ["Ga", 0.6667, 0.1667, 0.1643], ["Ga", 0.8333, 0.5, 0.1643], ["Ga", 0.0, 0.8333, 0.1643], ["Ga", 1.0, 0.3333, 0.1643], ["N", 0.0, 0.5, 0.1778], ["N", 0.1667, 0.8333, 0.1778], ["N", 0.0, 0.0, 0.1778], ["N", 0.1667, 0.3333, 0.1778], ["N", 0.3333, 0.6667, 0.1778], ["N", 0.3333, 0.1667, 0.1778], ["N", 0.5, 0.5, 0.1778], ["N", 0.6667, 0.8333, 0.1778], ["N", 0.5, 0.0, 0.1778], ["N", 0.6667, 0.3333, 0.1778], ["N", 0.8333, 0.6667, 0.1778], ["N", 0.8333, 0.1667, 0.1778], ["Ga", 0.0, 0.5, 0.219], ["Ga", 0.1667, 0.8333, 0.219], ["Ga", 0.0, 0.0, 0.219], ["Ga", 0.1667, 0.3333, 0.219], ["Ga", 0.3333, 0.6667, 0.219], ["Ga", 0.3333, 0.1667, 0.219], ["Ga", 0.5, 0.5, 0.219], ["Ga", 0.6667, 0.8333, 0.219], ["Ga", 0.5, 0.0, 0.219], ["Ga", 0.6667, 0.3333, 0.219], ["Ga", 0.8333, 0.6667, 0.219], ["Ga", 0.8333, 0.1667, 0.219], ["N", 0.1667, 0.6667, 0.2325], ["N", 0.3333, 1.0, 0.2325], ["N", 0.1667, 0.1667, 0.2325], ["N", 0.3333, 0.5, 0.2325], ["N", 0.5, 0.8333, 0.2325], ["N", 0.5, 0.3333, 0.2325], ["N", 0.6667, 0.6667, 0.2325], ["N", 0.8333, 1.0, 0.2325], ["N", 0.6667, 0.1667, 0.2325], ["N", 0.8333, 0.5, 0.2325], ["N", 0.0, 0.8333, 0.2325], ["N", 1.0, 0.3333, 0.2325], ["H", 0.3333, 1.0, 0.254], ["H", 0.1667, 0.1667, 0.254], ["H", 0.3333, 0.5, 0.254], ["H", 0.5, 0.8333, 0.254], ["H", 0.6667, 0.6667, 0.254], ["H", 0.6667, 0.1667, 0.254], ["H", 0.8333, 0.5, 0.254], ["H", 0.0, 0.8333, 0.254], ["H", 1.0, 0.3333, 0.254], ["O", 0.0786, 0.0003, 0.7451], ["O", 0.5775, 0.0379, 0.9111], ["O", 0.1155, 0.7372, 0.7633], ["O", 0.504, 0.5331, 0.7457], ["Zr", 0.5299, 0.9332, 0.8241], ["O", 0.5203, 0.5012, 0.9617], ["Zr", 0.2042, 0.9583, 0.7729], ["Zr", 0.8495, 0.673, 0.6716], ["O", 0.7019, 0.8957, 0.9082], ["O", 0.9841, 0.8944, 0.9096], ["O", 0.7663, 0.4504, 0.8443], ["O", 0.8569, 0.1875, 0.6314], ["O", 0.5004, 0.9321, 0.7105], ["O", 0.3489, 0.169, 0.8426], ["Zr", 0.3291, 0.4946, 0.6558], ["O", 0.0561, 0.2093, 0.7991], ["Zr", 0.9782, 0.1468, 0.6568], ["Zr", 0.034, 0.3693, 0.8168], ["O", 0.2132, 0.3261, 0.7374], ["O", 0.5959, 0.6063, 0.9086], ["O", 0.0082, 0.8698, 0.6814], ["O", 0.5797, 0.183, 0.6755], ["O", 0.3255, 0.7286, 0.9133], ["Zr", 0.5676, 0.2825, 0.8406], ["Zr", 0.7948, 0.7741, 0.8927], ["O", 0.5189, 0.4525, 0.8494], ["O", 0.3198, 0.1185, 0.6851], ["Zr", 0.5088, 0.8494, 0.935], ["La", 0.257, 0.7471, 0.7205], ["Zr", 0.2319, 0.2044, 0.8135], ["O", 0.36, 0.7002, 0.7598], ["O", 0.1601, 0.8877, 0.9637], ["O", 0.1542, 0.8204, 0.6275], ["Zr", 0.746, 0.1675, 0.7641], ["O", 0.0626, 0.4681, 0.8557], ["O", 0.6532, 0.3247, 0.9581], ["Zr", 0.4837, 0.104, 0.7126], ["O", 0.9067, 0.204, 0.8468], ["O", 0.5073, 0.6498, 0.6793], ["La", 0.5668, 0.8833, 0.6667], ["Zr", 0.0801, 0.2833, 0.8765], ["O", 0.8261, 0.1713, 0.962], ["O", 0.0453, 0.5633, 0.8036], ["O", 0.2265, 0.5723, 0.6814], ["O", 0.0842, 0.6991, 0.8816], ["O", 0.3073, 0.7757, 0.8407], ["O", 0.3116, 0.0455, 0.9088], ["O", 0.8035, 0.9856, 0.6753], ["La", 0.883, 0.9942, 0.8242], ["O", 0.3875, 0.5832, 0.8695], ["O", 0.6656, 0.8664, 0.9619], ["O", 0.3755, 0.3759, 0.6815], ["O", 0.6616, 0.466, 0.6774], ["Zr", 0.7288, 0.0987, 0.8799], ["O", 0.3696, 0.677, 0.9628], ["La", 0.8817, 0.931, 0.7178], ["O", 0.2494, 0.3048, 0.9006], ["Zr", 0.1534, 0.6573, 0.6522], ["Zr", 0.1811, 0.9693, 0.6569], ["O", 0.2427, 0.5139, 0.8012], ["O", 0.9757, 0.5956, 0.6785], ["O", 0.1303, 0.464, 0.9038], ["Zr", 0.8908, 0.4925, 0.8748], ["O", 0.9726, 0.3011, 0.6825], ["O", 0.7495, 0.6958, 0.7064], ["O", 0.7961, 0.3027, 0.89], ["Zr", 0.5389, 0.3553, 0.7663], ["O", 0.5732, 0.2726, 0.8011], ["O", 0.3323, 0.1379, 0.6302], ["O", 0.2595, 0.845, 0.6749], ["O", 0.0017, 0.505, 0.6283], ["O", 0.3697, 0.1717, 0.9619], ["O", 0.353, 0.922, 0.7944], ["O", 0.6754, 0.9374, 0.8511], ["O", 0.6821, 0.0205, 0.7948], ["O", 0.4063, 0.4141, 0.7942], ["O", 0.9276, 0.1462, 0.9036], ["O", 0.0759, 0.1457, 0.6974], ["O", 0.8644, 0.3499, 0.7353], ["Zr", 0.3196, 0.5003, 0.7616], ["O", 0.8232, 0.5943, 0.9036], ["Zr", 0.4472, 0.4411, 0.8885], ["O", 0.8691, 0.1194, 0.7407], ["O", 0.5801, 0.1074, 0.851], ["Zr", 0.6632, 0.4977, 0.9386], ["La", 0.0456, 0.7285, 0.9327], ["O", 0.4825, 0.9844, 0.9606], ["Zr", 0.2373, 0.1632, 0.7227], ["O", 0.8713, 0.3238, 0.7895], ["La", 0.157, 0.9523, 0.8639], ["Zr", 0.5524, 0.5263, 0.7044], ["Zr", 0.0199, 0.3062, 0.7227], ["Zr", 0.4815, 0.2913, 0.6559], ["O", 0.6001, 0.9379, 0.6198], ["O", 0.1216, 0.4946, 0.7456], ["O", 0.2964, 0.9883, 0.7324], ["O", 0.1137, 0.9836, 0.8089], ["Zr", 0.4127, 0.542, 0.8285], ["O", 0.4661, 0.2976, 0.7251], ["O", 0.2221, 0.3587, 0.8405], ["O", 0.6379, 0.324, 0.6279], ["O", 0.0569, 0.5353, 0.9607], ["O", 0.1797, 0.3391, 0.9611], ["O", 0.0794, 0.105, 0.856], ["Zr", 0.238, 0.6483, 0.8754], ["La", 0.8147, 0.3516, 0.6605], ["Zr", 0.9371, 0.5094, 0.7651], ["O", 0.4846, 0.7343, 0.8125], ["O", 0.1618, 0.3299, 0.634], ["Zr", 0.491, 0.1466, 0.9317], ["O", 0.5321, 0.3316, 0.9084], ["O", 0.3136, 0.1734, 0.7733], ["Zr", 0.8394, 0.0322, 0.9408], ["O", 0.8243, 0.6803, 0.6315], ["O", 0.8658, 0.8134, 0.8551], ["O", 0.4637, 0.4556, 0.6304], ["O", 0.9776, 0.012, 0.9634], ["O", 0.749, 0.4934, 0.7636], ["La", 0.1803, 0.1197, 0.9352], ["O", 0.3254, 0.6563, 0.6298], ["Zr", 0.2508, 0.7088, 0.7953], ["O", 0.0355, 0.0236, 0.6328], ["O", 0.5865, 0.1821, 0.7496], ["O", 0.8329, 0.646, 0.9607], ["Zr", 0.204, 0.5105, 0.9427]]}, "definitions": "The barrier for holes is the channel's valence edge less the insulator's, and that for electrons is the insulator's conduction edge less the channel's. By our own rule, the glass's valence edge passes over one filled level for every 20 anions, which in oxides usually puts it 0.2 to 0.7 eV under the highest, and with nitrogen can put it further. Its conduction edge passes over up to as many empty levels that are spread over fewer than ten atoms.", "run_times": ["r²SCAN and HSE06 on the channel's crystal (4 atoms): 11 s on 16 vCPUs (Intel Xeon).", "melt, quench and vibrations of the glass with PET-MAD, 6 runs (87 atoms): 1,608 to 2,473 s each on 4 vCPUs (AMD EPYC).", "r²SCAN relaxation of the glass in the DFT code, 6 runs (87 atoms): 138 to 310 s each on 16 vCPUs (AMD EPYC, Intel Xeon).", "levels of the glass in the DFT code, once with HSE06 and twice with dielectric-dependent PBE0, 6 runs (87 atoms): 218 to 367 s each on 16 vCPUs (AMD EPYC, Intel Xeon).", "melt and quench of the insulator on the channel with PET-MAD, 10 runs (293 atoms): 1,177 to 1,541 s each on 16 vCPUs (AMD EPYC).", "r²SCAN relaxation of the stack in the DFT code, 10 runs (383 atoms): 497 to 1,915 s each on 16 vCPUs (Intel Xeon)."]}